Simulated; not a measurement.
{"formula": "RbNaGa2Br8", "space_group": "R-3", "property": "refractive index and optical absorption", "method": {"name": "r²SCAN+rVV10 by independent particles, moved to HSE06's gap, without excitons, local fields, phonons or spin–orbit coupling", "program": "dft", "known_error": "In our tests on 54 crystals with direct gaps over 1.2 eV, it missed the refractive index measured below the gap by 3% on average, while Abbe numbers were about a quarter too high, and absorption near the edge was often only half the measured."}, "notes": ["The onsets rest on HSE06's gap, which is too narrow in such halides, and leave out excitons, which lower a real edge and so take back part of that error. In our tests on five, that gap lay from 1.5 eV under the measured edge of absorption to 0.3 above it.", "The remaining notes are on the crystal's structure and ground state.", "The gap of a halide in r²SCAN+rVV10 is typically 25 to 35% too narrow, by our tests."], "caution": "Some of these results are doubtful; see the notes after them.", "structure": {"cell": {"a": 6.75, "c": 28.738}, "sites": [["Rb", "3a", 0, 0, 0], ["Na", "3b", 0, 0, 0.5], ["Ga", "6c", 0, 0, 0.2521], ["Br", "6c", 0, 0, 0.3332], ["Br", "18f", 0.0084, 0.3593, 0.56]], "relaxed_in": "r²SCAN+rVV10", "starting_structure": "a calculated one from the Alexandria database"}, "values": {"refractive_index_at_long_wavelengths": 1.8, "electronic_permittivity": 3.24, "refractive_index_at_589_nm": 1.84, "refractive_index_at_589_nm_by_polarisation": {"across c": 1.84, "along c": 1.83}, "birefringence_at_long_wavelengths": 0.015, "birefringence_at_589_nm": 0.017, "abbe_number": 30, "onset_of_direct_absorption_at_1_per_μm_eV": 4.81, "onset_above_band_gap_eV": 0.02, "onset_of_direct_absorption_at_10_per_μm_eV": 5.26, "direct_absorption_at_589_nm_per_μm": 0, "efficiency_of_an_ideal_solar_cell_0.5_μm_thick_by_direct_absorption_percent": 0.0}, "ground_state": {"method": "r²SCAN+rVV10", "program": "dft", "energy_above_hull_meV_per_atom": 0, "magnetic_order": "none"}, "notes_on_the_results": {"notes": ["Every transition is moved up by 0.72 eV, which makes the least direct gap 4.79 eV, as in HSE06. That is also its band gap.", "The transition across r²SCAN+rVV10's least direct gap, at Γ, is allowed: its Kane energy 2|p|²/m is 3.53 eV, as a mean over polarisations (5.3 across c and 0.00 along c). That is summed over the 2 transitions within about 0.03 eV of the lowest.", "Some polarisation reaches 1 per μm at 4.80 eV, and at 4.95 eV all of them do, a spread of 0.15 eV. By axis, it is first reached at 4.80 eV across c and 4.95 eV along c.", "Up to 12 eV, the mean ε₂, smoothed by 0.1 eV, has peaks of 2.2 at 6.1 eV, 6.0 at 8.1 eV and 4.5 at 10.4 eV.", "Spin–orbit coupling, which is left out, narrows the least direct gap by 0.16 eV, and may move the onsets by as much."]}, "run_times": {"this_property": ["HSE06 single point with band energies (12 atoms, 16 k-points, bands at 5 k-points): 30 s on 16 vCPUs (Intel Xeon).", "r²SCAN+rVV10 single point with independent-particle optics (12 atoms, 49 k-points, 116 bands, k·p interpolation between the k-points): 49 s on 4 vCPUs (Intel Xeon).", "r²SCAN+rVV10 single point with independent-particle optics (12 atoms, 49 k-points, 1 k-point for the optics, 32 empty bands): 43 s on 4 vCPUs (Intel Xeon).", "Together these used 14 vCPU-minutes."]}}